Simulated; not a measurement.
{"formula": "Ca2PdPt4Ge3", "space_group": "P-4m2", "property": "optical response and colour of a metal", "method": {"name": "r²SCAN", "program": "dft", "known_error": "In our tests on 21 metals, its reflectance near 633 nm missed the measured one by 4 percentage points in the median, but by 19 to 28 in copper, TiN and AuAl₂, and in an earlier test by 38 in VN."}, "notes": ["The spectrum is that of independent particles, without local fields or spin–orbit coupling. The free electrons' damping isn't calculated, but taken as 0.1 eV. The transitions between bands are smeared by 0.1 eV, and their lifetimes, which would smooth peaks and dips, are left out.", "A reflectance is a flat surface's at normal incidence, and the colour is that of its mirror reflection in daylight. They and ε are means over polarisations. The film is free-standing and has that mean ε, and the sunlight is AM1.5G. The sphere is far smaller than the wavelength, and a value for a range is a mean over photon energy.", "The lowest plasmon is taken as the first energy at which ε₁ rises through zero with an ε₂ under 2, or under 5 if that zero is sharp. The strongest peak of energy loss can lie far higher. Over 8 eV ε₁ often grazes zero, so the plasmon can be many eV wide, and another zero could have counted. Its energy hasn't been tested against measurement."], "values": {"unscreened_plasma_energy_of_free_electrons_eV": 3.66, "least_unscreened_plasma_energy_over_polarisations_eV": 2.95, "polarisation_of_plasmon_and_onset": "across c", "lowest_plasmon_eV": 14.63, "interband_onset_eV": null, "reflectance_percent": {"450 nm": 46, "550 nm": 54, "633 nm": 58, "650 nm": 58}, "permittivity_at_633_nm": {"ε1": -5.7, "ε2": 17}, "interband_ε2": {"0.5 eV": 89, "0.75 eV": 41, "1 eV": 32, "1.25 eV": 28, "1.5 eV": 22, "2 eV": 16, "3 eV": 8.7, "5 eV": 6.9}, "plasmonic_quality_−ε1/ε2_at_633_nm": 0.33, "colour_CIELAB": {"L*": 79, "a*": 1, "b*": 8, "C*": 8}, "sunlight_absorbed_by_an_opaque_piece_percent": 40, "daylight_through_a_10_nm_film_percent": 32, "width_of_hyperbolic_range_eV": 0.0, "absorption_of_a_small_sphere_in_water_um2_per_um3": {"400 to 700 nm": 22, "700 to 1350 nm": 5.9}, "mean_interband_ε2_from_800_to_2500_nm": 36}, "structure": {"cell": {"a": 4.077, "c": 11.124}, "sites": [["Ca", "2g", 0, 0.5, 0.2428], ["Pd", "1a", 0, 0, 0], ["Pt", "1c", 0.5, 0.5, 0.5], ["Pt", "1d", 0, 0, 0.5], ["Pt", "2g", 0, 0.5, 0.8481], ["Ge", "1b", 0.5, 0.5, 0], ["Ge", "2g", 0, 0.5, 0.6343]], "relaxed_in": "r²SCAN", "starting_structure": "a calculated one from the Alexandria database"}, "ground_state": {"method": "r²SCAN", "program": "dft", "energy_above_hull_meV_per_atom": 50, "magnetic_order": "none"}, "notes_on_the_results": {"notes": ["The free electrons' plasma energy is 3.66 eV (4.0 across c and 3.0 along c). The plasmon is given for light polarised across c, where the crystal conducts best. That polarisation's ε₁ first rises through zero at 2.64 eV, but with an ε₂ of 8.6 that is too damped to count as a plasmon. The lowest zero that is sharp, or has little loss, is the plasmon at 14.63 eV.", "For light polarised across c, the ε₂ of the transitions between bands is already over 1 at 0.3 eV, the lowest energy that is looked at, so no onset is given. A clear window, in which it stays under 1 just above the plasmon, is looked for only where the plasmon lies under 5 eV.", "At 633 nm, depending on the polarisation, it reflects 57% across c and 61% along c, a contrast of 4 points.", "The absorption of a small sphere of it in water has no strong, clear peak between 0.5 and 5 eV, but rises to 60 μm² per μm³ by 5 eV. The sphere's plasmon needs ε₁ near −3.5 and a small ε₂.", "From 5.99 eV to 8 eV, the highest that is looked at, ε₁ is negative for one polarisation and positive for another, and that is the widest of several such stretches. But to count as hyperbolic it has to be larger in size than ε₂ in both, and no such range is 0.05 eV wide. Within that stretch it comes nearest at 7.32 eV, where ε is 0.63 + 4.6i across c and −0.80 + 3.9i along c."]}, "run_times": {"this_property": ["r²SCAN single point with independent-particle optics (10 atoms, 324 k-points, 162-point k-mesh for the optics, 169 bands, k·p interpolation between the k-points): 2.5 min on 4 vCPUs (AMD EPYC)."]}}